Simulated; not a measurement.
{"formula": "PdP2S6", "space_group": "C2", "property": "Pockels effect", "method": {"name": "r²SCAN perturbation theory for χ⁽²⁾, the Raman tensors and the Born charges, and r²SCAN+rVV10 finite displacements for the vibrations at Γ, in a clamped cell at 0 K and at low optical frequency", "program": "The DFT code, with our own scripts for combining those by Veithen, Gonze and Ghosez's formula", "known_error": "In our tests on three crystals whose gaps in r²SCAN are under 1.5 eV, CdSe's r was 0.9 times the measured one, GaAs's 1.4 times, and CuCl's had the wrong sign."}, "notes": ["r is in Voigt's notation, with x along a, y along b and z normal to both. Symmetry gives the entries that aren't listed, and all change sign in the inverted crystal.", "Each largest value is over all polarisations of the light and directions of the field. The field's sense, which isn't given, is the one that makes r positive, and its parts' signs follow that.", "A field E changes the refractive index n by −n³rE/2.", "The electrons' and the ions' parts are given for the six largest entries only."], "caution": "The crystal's structure or ground state is in some doubt; see the notes after the results.", "values": {"largest_r_pm_per_V": 4.66, "largest_n3r_pm_per_V": 226, "largest_n3r_over_the_permittivity_along_the_field_pm_per_V": 15.4, "of_the_largest_r": {"light_polarised": "at θ = 87° from z and φ = 35° from x", "field": "at θ = 89° from z and φ = 23° from x", "electrons_part_pm_per_V": 4.58, "ions_part_pm_per_V": 0.08, "clamped_permittivity_along_the_field": 15.1, "vibrations_that_give_most": [{"frequency_cm-1": 291, "part_pm_per_V": 0.6, "kinetic_energy": "82% on S and 13% on Pd"}, {"frequency_cm-1": 583, "part_pm_per_V": -0.48, "kinetic_energy": "58% on P and 42% on S"}, {"frequency_cm-1": 210, "part_pm_per_V": -0.27, "kinetic_energy": "76% on S and 24% on P"}]}, "of_the_largest_n3r_over_the_permittivity": {"light_polarised": "at θ = 88° from z and φ = 39° from x", "field": "at θ = 54° from z and φ = 14° from x", "refractive_index": 3.644, "r_pm_per_V": 3.79, "electrons_part_pm_per_V": 3.71, "ions_part_pm_per_V": 0.08, "clamped_permittivity_along_the_field": 11.9, "vibrations_that_give_most": [{"frequency_cm-1": 291, "part_pm_per_V": 0.55, "kinetic_energy": "82% on S and 13% on Pd"}, {"frequency_cm-1": 583, "part_pm_per_V": -0.41, "kinetic_energy": "58% on P and 42% on S"}]}, "r_pm_per_V": {"r61": -4.59, "r12": -4.47, "r22": 3.87, "r32": -1.81, "r43": -0.91, "r52": -0.22, "r41": -0.21, "r63": -0.05}, "electrons_parts_pm_per_V": {"r61": -4.48, "r12": -4.56, "r22": 3.91, "r32": -1.95, "r43": -0.89, "r52": -0.21}, "ions_parts_pm_per_V": {"r61": -0.11, "r12": 0.08, "r22": -0.03, "r32": 0.14, "r43": -0.02, "r52": -0.01}, "refractive_indices_for_light_polarised": {"at θ = 1° from z and φ = 0° from x": 2.479, "at θ = 89° from z and φ = 180° from x": 3.639, "along b": 3.667}}, "structure": {"cell": {"a": 5.796, "b": 10.041, "c": 6.71, "beta": 106.09}, "sites": [["Pd", "2a", 0, 0, 0], ["P", "4c", 0.0541, 0.6668, 0.1678], ["S", "4c", 0.2357, 0.8402, 0.2465], ["S", "4c", 0.2389, 0.1591, 0.244], ["S", "4c", 0.2406, 0.0012, 0.7556]], "relaxed_in": "r²SCAN+rVV10", "starting_structure": "a calculated one from the Alexandria database"}, "ground_state": {"method": "r²SCAN+rVV10", "program": "dft", "energy_above_hull_meV_per_atom": 48, "magnetic_order": "none"}, "notes_on_the_results": {"notes": ["The electrons' response keeps r²SCAN's own gap, which is about 0.9 eV on its k-mesh, though a mesh can miss the band edges. The cell is clamped, as above its acoustic resonances, so the part that a piezoelectric strain adds is left out.", "The product n³r is largest for about the same light and field as r.", "The remaining notes are on the crystal's structure and ground state.", "At its size, the gap in r²SCAN+rVV10 is typically 20 to 40% too narrow, by our tests, and can be under half the real one."]}, "run_times": {"this_property": ["r²SCAN DFPT Raman tensors and χ⁽²⁾ with their ground state (9 atoms, 4×4×4 k-mesh, 294-point k-mesh for the density and further k-points of its own for the field's response): 4.2 min on 16 vCPUs (Intel Xeon).", "r²SCAN+rVV10 finite-difference Γ-point phonons with their ground state (9 atoms, 108 k-points): 2.6 min on 16 vCPUs (Intel Xeon).", "r²SCAN DFPT permittivity and Born charges with their ground state (9 atoms, 108 k-points, further k-points of its own for the field's response): 36 s on 16 vCPUs (Intel Xeon).", "Together these used 2.0 vCPU-hours."]}}